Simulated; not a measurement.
{"formula": "BaPdS2", "space_group": "Cmcm", "property": "pair of antisites", "of": {"defect": "Ba and Pd on each other's sites", "ends_as": "another defect, in which an exchanged atom lies far from the site that it was given", "charge": 0}, "method": {"name": "r²SCAN+rVV10 supercell, relaxed in a fixed cell", "program": "dft", "known_error": "It wasn't checked against measurement; in our tests larger cells changed it by up to 0.52 eV, and may change it by more where the two atoms aren't neighbours or leave their sites."}, "notes": ["Two nearby atoms of unlike elements, from among Ba and Pd, were exchanged in a supercell of 64 atoms that repeats every 12.6 Å, and all atoms were relaxed in the fixed cell.", "Only the neutral defect was calculated, though in a crystal with a gap a charged one may cost less."], "caution": "The crystal's structure or ground state is in some doubt; see the notes after the results.", "values": {"energy_to_exchange_two_nearby_atoms_eV": 2.39}, "structure": {"cell": {"a": 6.782, "b": 10.663, "c": 5.6}, "sites": [["Ba", "4c", 0, 0.3496, 0.25], ["Pd", "4a", 0, 0, 0], ["S", "8g", 0.2374, 0.0965, 0.25]], "relaxed_in": "r²SCAN+rVV10", "starting_structure": "a calculated one from the Materials Project"}, "ground_state": {"method": "r²SCAN+rVV10", "program": "dft", "energy_above_hull_meV_per_atom": 15, "magnetic_order": "none"}, "notes_on_the_results": {"notes": ["The cheapest pair is Ba–Pd (3.98 Å), whose exchange takes 2.39 eV.", "The exchanged Ba ends 1.9 Å from the site that it was given, so the energy is that of what the swap turns into, and not of a plain pair of antisites. The distances that shorten by 0.4 Å or more, to under 3.6 Å, are 1 Ba–Pd from 3.98 to 3.31 Å, 4 Pd–S from 3.16 to 2.40 Å, 2 Ba–S from 4.86 to 3.15 Å, 1 Pd–Pd from 3.98 to 3.55 Å and 2 S–S from 4.31 to 3.36 Å. In all, 1 Ba, 1 Pd and 2 S move by 0.7 to 1.9 Å.", "The crystal's gap in r²SCAN+rVV10 is 0.32 eV, and the swap leaves no level deep in it, and no free electrons or holes.", "One Pd lies 7.3 Å away, about as far as the supercell reaches, yet its bond to one Pd, which is 5.6 Å from the defect, goes from 2.80 to 2.96 Å. So the distortion may be that of the defect and its copies together, and a lone one's may differ. A learned potential (PET-OMat) gave DFT its first guess, and found no other low minimum by pushing the atoms around this pair, leaving aside any in which it goes back. A further pair was relaxed only with that potential, which puts Ba–Pd (4.00 Å) higher, though it can misrank them.", "The remaining notes are on the crystal's structure and ground state.", "In r²SCAN+rVV10, a gap as narrow as this crystal's is often half the real one, or less."]}, "run_times": {"this_property": ["The learned potential PET-OMat, relaxations of a supercell with an antisite pair (64 atoms, 2 defect positions): 41 s on 16 vCPUs (AMD EPYC).", "r²SCAN+rVV10 relaxation in a fixed cell, 2 runs (64 atoms, 9 k-points): 44 s (6 steps) and 45 s (7 steps) on 16 vCPUs (AMD EPYC).", "r²SCAN+rVV10 single point, 3 runs (64 atoms): from 49 s to 61 s (both of those: 9 k-points, spin-polarised) on 16 vCPUs (AMD EPYC), summing to 2.7 min.", "r²SCAN+rVV10 single point, 2 runs (8 atoms): 8 s (72 k-points) and 14 s (216 k-points) on 4 vCPUs (AMD EPYC).", "Together these used 80 vCPU-minutes.", "Its runs, timed or not, include those on the perfect crystal."]}}